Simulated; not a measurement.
{"formula": "CaLa5Al3", "space_group": "P6_3/mcm", "property": "plasma frequency and Fermi velocity", "method": {"name": "r²SCAN", "program": "The DFT code and BoltzTraP2 26.3.1", "known_error": "In our tests on 28 metals, its plasma frequencies missed the measured ones by 13% in the median and were mostly too high, most of all in the magnets Fe and FeSn, at 1.7 and 2.6 times the measured."}, "notes": ["BoltzTraP2 interpolated the bands from 240 irreducible k-points. The sums over the Fermi surface are at 300 K, without spin–orbit coupling. The plasma frequency is Drude's, unscreened. All electrons are taken to have one mean free path λ, which isn't calculated. Correlations that make electrons heavier are left out."], "values": {"plasma_frequency_eV": 2.16, "rms_fermi_velocity_1e5_m_per_s": 2.38, "resistivity_times_mean_free_path_1e-16_ohm_m2": 26.7, "lowest_plasma_frequency_eV": 1.74, "highest_plasma_frequency_eV": 2.81, "resistivity_times_mean_free_path_along_best_axis_1e-16_ohm_m2": 15.1, "resistivity_times_mean_free_path_along_worst_axis_1e-16_ohm_m2": 43.3}, "structure": {"cell": {"a": 9.495, "c": 7.014}, "sites": [["Ca", "2b", 0, 0, 0], ["La", "4d", "1/3", "2/3", 0], ["La", "6g", 0.336, 0, 0.25], ["Al", "6g", 0.6717, 0, 0.25]], "relaxed_in": "r²SCAN", "starting_structure": "a calculated one from the Alexandria database"}, "ground_state": {"method": "r²SCAN", "program": "dft", "energy_above_hull_meV_per_atom": 35, "magnetic_order": "none"}, "notes_on_the_results": {"notes": ["The plasma frequency is 1.74 eV in the ab plane and 2.81 along c, with a root mean square of 2.16. On their own k-mesh, these sums have 0.96 states per eV and atom at the Fermi level.", "The resistivity times λ is 43.3 × 10⁻¹⁶ Ω m² in the ab plane and 15.1 along c, with a harmonic mean of 26.7."]}, "run_times": {"this_property": ["r²SCAN single point with band energies, 7 runs (18 atoms, 150 k-points): from 12 s (bands at 20 k-points) to 57 s (bands at 320 k-points) on 16 vCPUs (AMD EPYC), summing to 4.3 min.", "BoltzTraP2, band interpolation and Boltzmann transport, 4 runs (18 atoms): from 3 s (12 bands, 20 irreducible k-points) to 6 s (13 bands, 240 irreducible k-points) on 4 vCPUs (AMD EPYC), summing to 18 s.", "Together these used 70 vCPU-minutes."]}}